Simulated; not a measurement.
{"formula": "Sr2AlGeP", "space_group": "P2_1/m", "property": "point defect", "of": {"defect": "P on Ge's site"}, "method": {"name": "HSE06 supercell at one k-point, with the atoms held where r²SCAN+rVV10 left them after a search in PBEsol, and corrected for its size", "program": "VASP 6.6.1, with our DFT code for the band gap and the permittivities, and pydefect 0.10.1 for the correction"}, "notes": ["Charges from +1 to −1 were calculated, in a supercell of 50 atoms whose images lie 10.9 Å apart. There, at one mean-value k-point, away from Γ, VASP relaxed nine defect structures with PBEsol, and then, with r²SCAN+rVV10, the best at each charge that the defect held. A relaxation stops, often at its first step in the second functional, once it is predicted to gain under 4 meV more in the first or 8 meV in the second, and that gain is counted. One that runs out of steps may have up to 50 meV left. The size correction (after Kumagai and Oba) uses a static permittivity of 17 to 22 by axis.", "Only the nearest neighbours are listed, so longer bonds may be left out.", "A shallow level's depth isn't the hybrid's own, since the model takes its mass and permittivity from the study in r²SCAN."], "caution": "Some of these results are doubtful; see the notes after them.", "values": {"host_band_gap_eV": 0.68, "stable_charges": [1, 0], "transition_levels": [{"charges": "+1/0", "above_valence_band_eV": 0.67, "below_conduction_band_eV": 0.02, "kind": "shallow donor"}]}, "structure": {"cell": {"a": 7.521, "b": 4.246, "c": 9.296, "beta": 107.16}, "sites": [["Sr", "2e", 0.176, 0.25, 0.4004], ["Sr", "2e", 0.2295, 0.25, 0.9625], ["Al", "2e", 0.5078, 0.25, 0.7311], ["Ge", "2e", 0.6812, 0.25, 0.3031], ["P", "2e", 0.8235, 0.25, 0.8238]], "relaxed_in": "r²SCAN+rVV10", "starting_structure": "a calculated one from the Alexandria database"}, "ground_state": {"method": "r²SCAN+rVV10", "program": "our DFT code", "energy_above_hull_meV_per_atom": 47, "magnetic_order": "none"}, "notes_on_the_results": {"notes": ["VASP then ran HSE06 on two of the defect's structures and on the perfect cell, with the atoms held. Those are the states that were stable in r²SCAN or might become so, and the hybrid hasn't tested any other charge. The valence-band top is the perfect cell's highest level, moved by r²SCAN's step from its k-point to the true top, and the gap of 0.7 eV is HSE06's by our DFT code.", "As the Fermi level rises through the gap, the defect's charge goes from +1 to 0. (+1/0) is shallow: no deeper state of its electron was found, and a hydrogen-like model with a calculated band mass of 0.44 free-electron masses binds it by roughly 0.016 eV. No negative state was found to be stable in the gap.", "Counting from the valence-band top, the study from r²SCAN+rVV10's energies, in the same gap, has (+1/0) shallow, about 0.016 eV from the conduction-band bottom by a hydrogen-like model.", "At a charge of +1, it has 2 Al at 2.44 Å and 5 Sr at 3.42 to 3.70 Å, where Ge had 2 Al at 2.52 Å and 5 Sr at 3.39 to 3.56 Å.", "In HSE06 some of the charge is in a band at a charge of 0, so that state is left out.", "At a charge of −1 the extra electrons spread widely from each of the search's usual starting structures that settled in PBEsol, whose conduction band lies too low. So three distorted starting structures were relaxed again at a k-point where that band lies 0.36 eV higher. None gave a settled structure with those electrons localised in the gap. A DX centre isn't ruled out.", "These further numbers aren't settled. A state at a charge of 0 isn't counted, since some of the charge is in a band. If it is counted, then by HSE06's own states, at +1 and 0, (+1/0) lies 0.07 eV below the conduction-band bottom. The energy of so spread an electron depends on the cell. At its one k-point, the perfect crystal's lowest empty level lies 0.15 eV above the conduction-band bottom, and the electron gains up to 0.09 eV by exchange with itself.", "The remaining notes are on the crystal's structure and ground state.", "In r²SCAN+rVV10, a gap as narrow as this crystal's is often half the real one, or less."], "on_the_method": {"known_error": "This sort of defect wasn't checked systematically, but donors' levels deeper than 0.1 eV were 0.3 eV from measured ones on average, and anion vacancies' 0.5 eV."}}, "run_times": {"this_property": ["Our DFT code, r²SCAN single point, 2 runs (10 atoms): 9 s (36 k-points) and 24 s (144 k-points) on 4 vCPUs (AMD EPYC).", "Our DFT code, r²SCAN single point with band energies (10 atoms, 84 k-points, bands at 142 k-points): 16 s on 16 vCPUs (AMD EPYC).", "Our DFT code, r²SCAN single point with band energies, 3 runs (10 atoms, 84 k-points): from 18 s to 19 s (both of those: bands at 30 k-points) on 4 vCPUs (AMD EPYC), summing to 55 s.", "Our DFT code, HSE06 single point with band energies (10 atoms, 48 k-points, bands at 4 k-points): 1.9 min on 16 vCPUs (Intel Xeon).", "Our DFT code, r²SCAN single point with band energies (10 atoms, 72 k-points, bands at 4 k-points): 12 s on 4 vCPUs (Intel Xeon).", "Our DFT code, r²SCAN DFPT Γ-point phonons, permittivity and Born charges with their ground state (10 atoms, 84 k-points, 360-point k-mesh for the density and further k-points of its own for the field's response): 4.4 min on 16 vCPUs (Intel Xeon).", "pydefect, finite-size charge corrections, 9 runs: 2 to 3 s each on 4 vCPUs (AMD EPYC), summing to 25 s.", "Its runs, timed or not, include those on the perfect crystal, and the semilocal search for the defect's structures."]}}